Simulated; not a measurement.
{"formula": "BaCa2MgSi2O8", "space_group": "P-3", "property": "point defect", "of": {"defect": "F on O's site", "site": ["O", "2d", "1/3", "2/3", 0.0085]}, "method": {"name": "DD-RSH-CAM supercell at one k-point, with the atoms held where r²SCAN left them after a search in PBEsol, and corrected for its size", "program": "VASP 6.6.1, with our DFT code for the band gap and the permittivities, and pydefect 0.10.1 for the correction", "known_error": "Seventeen donors' levels were 0.19 eV from measured ones on average, but the six deeper than 0.1 eV were 0.4 off and the worst 1.7."}, "notes": ["Only the nearest neighbours are listed, so longer bonds may be left out.", "In our tests on nine oxides of Zn, Cd or main-group metals, DD-RSH-CAM's gap was always wider than the measured one, by 0.7 eV on average. So this gap may be too wide, and levels may lie nearer one edge or both than is given.", "The remaining notes are on the crystal's structure and ground state.", "The gap in r²SCAN is typically 20 to 30% too narrow, by our tests."], "caution": "Some of these results are doubtful; see the notes after them.", "structure": {"cell": {"a": 5.425, "c": 6.8}, "sites": [["Ba", "1a", 0, 0, 0], ["Ca", "2d", "1/3", "2/3", 0.3407], ["Mg", "1b", 0, 0, 0.5], ["Si", "2d", "1/3", "2/3", 0.7727], ["O", "2d", "1/3", "2/3", 0.0085], ["O", "6g", 0.1163, 0.3544, 0.6752]], "relaxed_in": "r²SCAN", "starting_structure": "a measured one from the Crystallography Open Database"}, "values": {"host_band_gap_eV": 8.81, "stable_charges": [1, -1], "transition_levels": [{"charges": "+1/-1", "above_valence_band_eV": 6.88, "below_conduction_band_eV": 1.93}]}, "ground_state": {"method": "r²SCAN", "program": "our DFT code", "energy_above_hull_meV_per_atom": 0, "magnetic_order": "none"}, "notes_on_the_results": {"notes": ["Charges from +1 to −1 were calculated, in a supercell of 112 atoms whose images lie 10.9 Å apart. There, at one mean-value k-point, away from Γ, VASP relaxed ten defect structures with PBEsol, and then, with r²SCAN, the best at each charge that the defect held. A relaxation stops, often at its first step in the second functional, once it is predicted to gain under 4 meV more in the first or 8 meV in the second, and that gain is counted. One that runs out of steps may have up to 50 meV left. The size correction (after Kumagai and Oba) uses a static permittivity of 10.2 to 13.8 by axis. Of two sites it is on the one that is lowest at a charge of +1, by 0.43 eV in PBEsol. Its other charges were started only there, and on another site its levels may differ.", "VASP then ran DD-RSH-CAM on three of the defect's structures and on the perfect cell, with the atoms held. Those are the states that were stable in r²SCAN or might become so, and the hybrid hasn't tested any other charge. The valence-band top is the perfect cell's highest level, moved by r²SCAN's step from its k-point to the true top, and the gap of 8.8 eV is DD-RSH-CAM's by our DFT code. DD-RSH-CAM's share of exact exchange falls from 100% at short range to 32% at long range, which is the inverse of the crystal's electronic permittivity, and is half way between at 0.3 Å.", "As the Fermi level rises through the gap, the defect's charge goes from +1 to −1. (+1/−1) lies 6.88 eV above the valence-band top and 1.93 eV below the conduction-band bottom. It takes more than one electron at once (negative U), and there the charge 0 lies 0.68 eV higher.", "Counting from the valence-band top, the study from r²SCAN's energies, in HSE06's gap of 6.9 eV, has (+1/−1) at 5.42 eV. That puts (+1/−1) 1.51 eV below HSE06's conduction-band bottom.", "At a charge of +1, it has 1 Si at 1.66 Å and 1 Ca at 2.50 Å, where O had 1 Si at 1.60 Å and 1 Ca at 2.26 Å. At a charge of −1, it has 1 Si at 2.00 Å, 1 Ca at 2.16 Å, 2 O at 2.38 Å and 1 Ba at 2.62 Å, where O had 1 Si at 1.60 Å and 1 Ca at 2.26 Å (of which 1 Si is now 2.70 Å away), and lies 1.5 Å off the site.", "At a charge of −1, DD-RSH-CAM leaves a force of 0.8 eV/Å, net of any in the perfect cell, on an atom, so that state might gain up to some tenths of an eV by relaxing.", "The remaining notes are on the crystal's structure and ground state.", "Learned potentials relaxed some other structures of this formula and put them higher, and DFT didn't calculate them, so one may still be lower."]}, "run_times": {"this_property": ["Our DFT code, r²SCAN DFPT permittivity and Born charges with their ground state (14 atoms, 72 k-points, further k-points of its own for the field's response): 7 s on 16 vCPUs (AMD EPYC).", "Our DFT code, RPA@r²SCAN dielectric matrix at one q-point with its ground state (14 atoms, 3 k-points, 723 empty bands, 150 eV screening cutoff): 7 s on 16 vCPUs (AMD EPYC).", "Our DFT code, DD-RSH-CAM single point (14 atoms, 36 k-points): 23 s on 16 vCPUs (AMD EPYC).", "Our DFT code, DD-RSH-CAM's screened stand-in single point with band energies (14 atoms, 36 k-points, bands at 1 k-point): 29 s on 16 vCPUs (AMD EPYC).", "Our DFT code, r²SCAN single point (14 atoms, 72 k-points): 8 s on 4 vCPUs (AMD EPYC).", "Our DFT code, HSE06 single point with band energies (14 atoms, 36 k-points, bands at 1 k-point): 34 s on 16 vCPUs (AMD EPYC).", "Our DFT code, r²SCAN single point with band energies (14 atoms, 135 k-points, bands at 4 k-points): 8 s on 4 vCPUs (AMD EPYC).", "Our DFT code, r²SCAN DFPT Γ-point phonons, permittivity and Born charges with their ground state (14 atoms, 72 k-points, further k-points of its own for the field's response): 18 s on 16 vCPUs (AMD EPYC).", "pydefect, finite-size charge corrections, 11 runs: 2 to 3 s each on 4 vCPUs, summing to 24 s.", "Its runs, timed or not, include those on the perfect crystal, and the semilocal search for the defect's structures."]}}